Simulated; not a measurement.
{"formula": "K2Rh2USe6", "space_group": "C2/m", "property": "magnetic ordering temperature, exchange couplings and magnons", "method": {"name": "r²SCAN+rVV10 fit to collinear orders' energies, with a classical Monte Carlo", "program": "The DFT code and UppASD 6.0.2", "known_error": "Our tests had too few crystals with such spins to give its error."}, "notes": ["The couplings are from the energies of collinear orders, with the relaxed crystal held. 10 runs were made, in cells of up to 22 atoms. The k-meshes have 36 to 45 points.", "The Curie–Weiss temperature is much rougher than an ordering temperature, and can have the wrong sign where couplings compete.", "With the same couplings, quantum spins S would have mean-field and Curie–Weiss temperatures (S + 1)/S times as large as these classical ones.", "The remaining notes are on the crystal's structure and ground state.", "A partly filled 5f shell has several states in r²SCAN, and a calculation can end in one that is up to 0.1 eV per atom above the lowest, with another gap and another ranking of the magnetic orders.", "The ground state's moments on uranium are the spins alone, without the orbital moments that spin–orbit coupling brings. The real moments on uranium, and their order, may be quite different, or they may vanish.", "r²SCAN puts the filled 5f levels of uranium too high and the empty ones too low, so the real gap may be much wider than r²SCAN's.", "The ground state's band edges weren't searched for again with spin–orbit coupling, so its gap with that may be too wide. The ground state's two gaps alone don't show whether spin–orbit coupling has inverted the bands.", "With spin–orbit coupling a gap in r²SCAN+rVV10 is usually too narrow, unless the bands are inverted, so it needn't be nearer the real one than the gap without.", "r²SCAN+rVV10 can choose the wrong magnetic order, or give one to a crystal that really has none."], "caution": "Some of these results are doubtful; see the notes after them.", "structure": {"cell": {"a": 6.34, "b": 11.391, "c": 8.094, "beta": 104.08}, "sites": [["K", "4g", 0, 0.1551, 0], ["Rh", "4h", 0, 0.3347, 0.5], ["U", "2c", 0, 0, 0.5], ["Se", "4i", 0.3141, 0, 0.3077], ["Se", "8j", 0.2387, 0.1846, 0.6884]], "relaxed_in": "r²SCAN+rVV10", "starting_structure": "a calculated one from the Alexandria database"}, "values": {"neel_temperature_K": null}, "ground_state": {"method": "r²SCAN+rVV10", "program": "dft", "energy_above_hull_meV_per_atom": 42, "magnetic_order": "antiferromagnetic"}, "notes_on_the_results": {"notes": ["Because of the f moments of U, none of the figures below is given as a value.", "They are fitted to E = −Σ J e·e over pairs of unit vectors, so a positive J favours parallel spins. There are 4 couplings, out to 9.0 Å, which take in those of longer bonds. Of the couplings, 2 are too small to tell from none, and taken as none. The fit misses the energies by 0.04 meV per spin, where those energies span 4.8 meV per spin. The spins are U 2.0 μB, by the orders' net moments. Spin–orbit coupling is left out, and the functional describes the f moments of U badly, so what follows may be far from the truth.", "The chief couplings in meV, each with the first atom's number of such neighbours and how their spins lie: U–U −2.32 (2 at 6.34 Å, opposed), −0.04 (4 at 6.52 Å, half opposed).", "All of one atom's couplings add up to: U +4.65 meV. In such a sum each counts as positive where it favours this order. In the model, parallel spins lie 4.7 meV per spin above this order, with the structure held.", "In the model this order is stable against every small turn, so no spiral, canting or other order lies lower.", "In a classical Monte Carlo (UppASD) it orders at 0.60 K, against 18 K in mean field. Its couplings of over a twentieth of the strongest join the spins only into chains. The Monte Carlo's figure then rests on what little holds the order together, and on the shape of the sample that was simulated, so it isn't given as a value. Whether and where the real crystal orders would also depend on quantum fluctuations and on the anisotropy, which is left out. The Curie–Weiss temperature is −19 K for these classical spins.", "Magnons, by UppASD's linear spin-wave theory without anisotropy: their band is 4.7 meV wide, and long waves travel at 4.5 km/s in the fastest direction. The long waves' speed in the slowest direction couldn't be settled."]}, "run_times": {"this_property": ["r²SCAN+rVV10 single point, 10 runs (22 atoms, spin-polarised): from 22 s (36 k-points) to 99 s (45 k-points) on 16 vCPUs, summing to 7.2 min.", "UppASD, classical Heisenberg Monte Carlo temperature scan with the model's ground state and spin waves (2 spins and 6 couplings per cell, supercells of some thousands of spins): 30 s on 16 vCPUs (AMD EPYC).", "Together these used 2.0 vCPU-hours."]}}